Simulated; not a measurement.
{"formula": "LuV2O6", "space_group": "P-1", "property": "surface energy and band edges", "of": {"face": "(0 0 1)", "termination": "O, with O at 0.92 Å and V at 1.55 Å beneath it as cut"}, "method": {"name": "r²SCAN+U (U = 1 eV on V) on a slab, with HSE06 for the band edges that are marked so", "program": "dft", "known_error": "Magnets with a gap are untested, and on ten faces of other crystals ionisation energies were on average 0.8 eV too low in r²SCAN and 0.4 eV off in HSE06, and up to 1.7 and 1.1 too low. No slab in those tests had a U."}, "notes": ["The slab was started in the crystal's magnetic order, and no other was tried at the face.", "The moments are sizes, for each element's outermost atoms, however deep those lie. Each is within a sphere whose radius is about 0.4 of its atom's shortest bond, so a change in that bond at the face changes the value by that alone.", "The cut isn't flat, but goes round some atoms.", "The cut breaks 12.7 V–O (1.94 to 2.05 Å) and 6.4 Lu–O (2.36 Å) bonds per nm², for the two new faces together.", "In the slab's middle, the orbitals that have a U started from the crystal's own filling. Near its faces they went on from a thinner slab's, which had started from that too. The free atoms were slightly shaken. The outer ions' other fillings weren't searched, and one may lie lower.", "The slab is bare and stoichiometric. A learned potential (PET-OMat) chose its cut and starting positions, from which r²SCAN+U relaxed it, with its middle held. A reconstruction may have been missed.", "The remaining notes are on the crystal's structure and ground state.", "r²SCAN+U can choose the wrong magnetic order, or give one to a crystal that really has none.", "A U can give moments to a compound with one d electron that really has none, as it does the metal SrVO₃, and VO₂, whose ions really pair.", "With a U, an order of the d orbitals can distort a crystal far more than it really does."], "caution": "Some of these results are doubtful; see the notes after them.", "values": {"surface_energy_J_per_m2": 0.84, "ionisation_energy_eV": 6.26, "electron_affinity_eV": 5.01, "ionisation_energy_hse06_eV": 7.28, "electron_affinity_hse06_eV": 4.67, "gap_at_face_eV": 1.25, "tensile_surface_stress_averaged_over_directions_N_per_m": 0.8, "outer_atoms_move_out_from_slab_middle_A": {"O": -1.2}, "moment_within_spheres_of_topmost_atoms_μB": {"V": 0.03}, "their_moment_within_spheres_in_the_crystal_μB": {"V": 0.01}}, "structure": {"cell": {"a": 5.083, "b": 6.584, "c": 7.247, "alpha": 74.67, "beta": 69.52, "gamma": 69.78}, "sites": [["Lu", "2i", 0.0266, 0.0337, 0.2197], ["V", "2i", 0.2476, 0.3572, 0.3547], ["V", "2i", 0.2823, 0.3794, 0.8333], ["O", "2i", 0.1415, 0.3836, 0.1238], ["O", "2i", 0.1774, 0.4487, 0.5865], ["O", "2i", 0.188, 0.1199, 0.8971], ["O", "2i", 0.1988, 0.1053, 0.4491], ["O", "2i", 0.3478, 0.7061, 0.2243], ["O", "2i", 0.381, 0.6923, 0.7439]], "relaxed_in": "r²SCAN+U (U = 1 eV on V)", "starting_structure": "a calculated one from the Alexandria database", "slab": {"atoms": 108, "thickness_A": 20.1, "surface_cell": {"a": 5.08, "b": 12.37, "gamma": 87.5}}}, "ground_state": {"method": "r²SCAN+U", "program": "dft", "energy_above_hull_meV_per_atom": 65, "magnetic_order": "antiferromagnetic", "kind_of_order_is_decided_in_this_method": false}, "notes_on_the_results": {"notes": ["Relaxing moves O atoms by up to 2.1 Å, so the values are of a face that has rearranged, and may no longer end as it was cut.", "In HSE06 the crystal and the slab may have their open shells in different states, so its band edges are less sure.", "The surface stress isn't converged with thickness: a thinner slab gives 0.4 N/m.", "Another cut of this face gives 0.89 J/m².", "The remaining notes are on the crystal's structure and ground state.", "The crystal's relaxation began in space group C2/m with 9 atoms in the primitive cell, and didn't keep that symmetry.", "Against the structure on which the magnetic orders were first compared, the lowest one's relaxation strains the crystal by up to 1.5% and shifts atoms by up to 0.30 Å."]}, "run_times": {"this_property": ["The learned potential PET-OMat, first guess at the structure, which DFT may not use (36 atoms): 12 s on 4 vCPUs (AMD EPYC).", "The learned potential PET-OMat, screening and relaxations of candidate slabs, 6 runs: from 11 s (at most 96 atoms) to 13 min (at most 200 atoms, 9 faces) on 16 vCPUs (AMD EPYC), summing to 27 min.", "r²SCAN+U relaxation in a fixed cell, 12 runs (spin-polarised): from 86 s (36 atoms, 36 k-points, 7 steps) to 8.9 min (180 atoms, 4 k-points, cell with vacuum, 8 steps) on 16 vCPUs, summing to 48 min.", "r²SCAN+U single point, 16 runs (spin-polarised): from 25 s (36 atoms, 36 k-points) to 5.2 min (180 atoms, 6 k-points, cell with vacuum) on 16 vCPUs (AMD EPYC), summing to 25 min.", "r²SCAN+U single point with band energies, 5 runs (spin-polarised): from 20 s (36 atoms, 20 k-points, bands at 1 k-point) to 14 min (180 atoms, 6 k-points, bands at 17 k-points, cell with vacuum) on 16 vCPUs (AMD EPYC), summing to 32 min.", "HSE06 single point with band energies (36 atoms, 20 k-points, bands at 4 k-points, spin-polarised): 1.8 min on 32 vCPUs (AMD EPYC).", "HSE06 single point, unfinished, 2 runs (72 atoms, spin-polarised, cell with vacuum): 10 h (6 k-points) and 10 h (3 k-points) on 16 vCPUs (AMD EPYC).", "HSE06 single point, 2 runs (spin-polarised, cell with vacuum): 54 min (72 atoms, 3 k-points) and 3.5 h (108 atoms, 4 k-points) on 32 vCPUs.", "Together these used 496 vCPU-hours.", "These runs were for 5 cuts of its faces together."]}}